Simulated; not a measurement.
{"formula": "Ca2WMoO6", "space_group": "C2/m", "property": "effective masses", "method": {"name": "r²SCAN+U without spin–orbit coupling or phonons, as the bare bands' conductivity masses, averaged over each edge's carriers at 300 K", "program": "The DFT code and BoltzTraP2 26.3.1", "known_error": "We have no test on magnets, whose masses depend strongly on the functional and the U."}, "notes": ["A carrier's mass is the harmonic mean over directions.", "The distance to the next band is the least at one k-point, among the states within 0.1 eV of the edge.", "A density-of-states mass is that of one band with both spins which would hold as many carriers.", "Spin–orbit coupling on its heavy atoms can change the masses markedly.", "The moments are held in their order, which a real crystal may have lost at 300 K. Another order, even of nearly the same energy, can halve or double a heavy mass.", "These masses can depend strongly on the U, and with the same U two codes differed by a quarter in one of our tests. Real carriers in such a crystal may hop as small polarons, which are left out.", "Coordinates of k are in the reciprocal axes of the conventional cell.", "The remaining notes are on the crystal's structure and ground state.", "The gap in r²SCAN+U may be too narrow, but a U on Mo or W can also open a gap in a crystal that is really a metal.", "The magnetic orders were compared without spin–orbit coupling, which is strong on W, and can change which is lowest.", "r²SCAN+U can choose the wrong magnetic order, or give one to a crystal that really has none."], "caution": "The crystal's structure or ground state is in some doubt; see the notes after the results.", "values": {"electron_mass_mₑ": 1.0, "electron_masses_by_direction_mₑ": {"at 10° from the normal to the bc plane": 0.64, "along b": 1.3, "at 10° from c": 1.5}, "electron_density_of_states_mass_mₑ": 0.71, "effective_density_of_conduction_states_at_300_K_per_cm3": 1.5e+19, "conduction_bottom_at": "Γ", "distance_to_the_next_conduction_band_of_its_spin_eV": 0.14, "distance_to_the_conduction_bottom_of_the_other_spin_eV": 0.68, "hole_mass_mₑ": 2.9, "hole_masses_by_direction_mₑ": {"along b": 1.4, "at 5° from c": 3.8, "at 5° from the normal to the bc plane": 20}, "hole_density_of_states_mass_mₑ": 3.7, "effective_density_of_valence_states_at_300_K_per_cm3": 1.8e+20, "valence_top_at": "near k = (0.01, 0.5, −0.5)", "distance_to_the_next_valence_band_of_its_spin_eV": 2.92, "distance_to_the_valence_top_of_the_other_spin_eV": 0.56}, "structure": {"cell": {"a": 9.555, "b": 5.643, "c": 5.609, "beta": 125.7}, "sites": [["Ca", "4i", 0.2508, 0, 0.7771], ["W", "2a", 0, 0, 0], ["Mo", "2d", 0, 0.5, 0.5], ["O", "4i", 0.2349, 0, 0.3418], ["O", "8j", 0.0609, 0.2445, 0.8172]], "relaxed_in": "r²SCAN+U (U = 3 eV on W and 2.7 eV on Mo)", "starting_structure": "a calculated one from the Alexandria database"}, "ground_state": {"method": "r²SCAN+U", "program": "dft", "energy_above_hull_meV_per_atom": 45, "magnetic_order": "ferrimagnetic", "kind_of_order_is_decided_in_this_method": false}, "notes_on_the_results": {"notes": ["The remaining notes are on the crystal's structure and ground state.", "Another structure of this formula, one from the Materials Project in space group P2_1/c, lies 26 meV per atom below the crystal.", "The lowest calculated mixture of competing phases rests on the fitted energy of Mo, with which that metal's compounds are usually off by 0.1 eV for each of its atoms, and seldom by over 0.3. Alloys and other metal-rich compounds of Mo are left out in r²SCAN+U, and one of them might lower the mixture.", "The magnetic order is undecided, since the runs disagree on how the lowest states rank.", "Against the structure on which the magnetic orders were first compared, the lowest one's relaxation strains the crystal by up to 1.9% and shifts atoms by up to 0.05 Å."]}, "run_times": {"this_property": ["r²SCAN+U single point with band energies, 6 runs (10 atoms, 300 k-points, spin-polarised): from 10 s (bands at 1 k-point) to 24 s (bands at 320 k-points) on 16 vCPUs (AMD EPYC), summing to 1.7 min.", "BoltzTraP2, band interpolation and Boltzmann transport (10 atoms, 3 bands, 637 irreducible k-points): 6 s on 4 vCPUs (AMD EPYC).", "Together these used 28 vCPU-minutes."]}}